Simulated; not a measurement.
{"formula": "ZnIn", "space_group": "P2_1/m", "property": "relaxed structure and formation energy", "method": {"name": "r²SCAN", "program": "dft", "known_error": "On alloys and other crystals with few anions or none in our tests, it missed measured formation enthalpies by 0.05 eV per atom and volumes by 1.5% on average. Its competing phases and elements may have used any of our builds. Put on one zero, their energies agreed within 0.13 meV per atom in nine of ten, but about one magnetic run in fifty ended in another state."}, "notes": ["The hull is built from a list of measured and predicted phases of these elements, in the same method. Most of those were relaxed by a learned potential and then loosely by DFT, which in a few left the potential's cell as it was.", "The states at the Fermi level are averaged over about 0.1 eV.", "The formation energy is relative to hcp Zn and tetragonal In."], "structure": {"cell": {"a": 4.183, "b": 4.271, "c": 5.088, "beta": 113.92}, "sites": [["Zn", "2e", 0.0746, 0.25, 0.1514], ["In", "2e", 0.3656, 0.25, 0.7284]], "relaxed_in": "r²SCAN", "before_relaxation": {"source": "a calculated one from the Alexandria database", "space_group": "P2_1/m", "cell": {"a": 3.98, "b": 4.153, "c": 5.521, "beta": 109.83}, "sites": [["Zn", "2e", 0.0716, 0.25, 0.1523], ["In", "2e", 0.3558, 0.25, 0.7019]]}}, "values": {"formation_energy_eV_per_atom": 0.04, "energy_above_hull_meV_per_atom": 48, "cohesive_energy_eV_per_atom": 1.9, "band_gap_eV": 0.0, "states_at_fermi_level_per_eV_per_atom": 0.31, "unenhanced_sommerfeld_coefficient_mJ_per_K2_per_mol_of_atoms": 0.72, "density_g_per_cm3": 7.2, "volume_Å3_per_atom": 20.77, "magnetic_order": "none", "dimensions_of_bonding": 3, "is_polar": false, "nearest_neighbours_Å": {"Zn–Zn": 2.56, "Zn–In": 2.68}, "neighbours": {"Zn": "2 Zn at 2.56 Å and 7 In (1 at 2.68, 2 at 2.87 and 4 at 3.04 Å)", "In": "7 Zn (1 at 2.68, 2 at 2.87 and 4 at 3.04 Å) and 2 In at 3.31 Å"}, "lowest_mixture_of_other_formulas": [{"formula": "ZnIn2", "space_group": "Fm-3m", "share_of_atoms": 0.75, "formation_energy_eV_per_atom": -0.011, "structure_is_from": "Alexandria"}, {"formula": "Zn", "share_of_atoms": 0.25}], "energy_above_that_mixture_meV_per_atom": 48}, "notes_on_the_results": {"notes": ["DFT reaches this structure both by itself and after a learned potential has taken the relaxation's first steps. No distortion of lower symmetry was looked for, except any that an order of spins or orbitals brings, so the crystal may be unstable against one.", "The crystal's structure is within 0.1 Å of space group Cmcm.", "Another structure of this formula, one from OQMD in space group P6_3/mmc, lies 25 meV per atom below the crystal. That structure has a formation energy of 0.015 eV per atom and 21.1 Å³ per atom, and is listed with 4 atoms in its primitive cell. On its own mesh of k-points, that structure's gap is zero in r²SCAN.", "No lower state came from starting with parallel spins."]}, "run_times": {"relaxation_and_ground_state": ["The learned potential PET-MAD, first guess at the structure, which DFT may not use (4 atoms): 12 s on 4 vCPUs (AMD EPYC).", "r²SCAN single point, 5 runs (4 atoms): from 8 s (392 k-points, light settings) to 12 s (392 k-points, spin-polarised, light settings) on 4 vCPUs (Intel Xeon), summing to 51 s.", "r²SCAN relaxation, 2 runs (4 atoms): 11 s (490 k-points, 8 steps) and 30 s (2,574 k-points, 7 steps) on 16 vCPUs (Intel Xeon).", "r²SCAN relaxation, 2 runs (4 atoms): 11 s (200 k-points, 6 steps) and 13 s (180 k-points, 7 steps) on 4 vCPUs (Intel Xeon).", "r²SCAN single point with band energies (4 atoms, 560 k-points, bands at 702 k-points): 12 s on 16 vCPUs (Intel Xeon).", "Together these used 20 vCPU-minutes."]}}